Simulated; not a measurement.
{"formula": "V2GeC", "space_group": "P6_3/mmc", "property": "relaxed structure and ground state", "method": {"name": "revPBE", "program": "dft", "in_general": "The crystal is relaxed with density functional theory in a plane-wave PAW code, using revPBE, a GGA functional, with spin. DFT starts from a learned potential's guess (PET-MAD or PET-OMat) where that lies near the starting structure, and from the starting structure too where the guess goes far. A few collinear magnetic orders are tried wherever a moment survives, and the relaxation keeps the starting symmetry unless such an order lowers it. All this is at 0 K, for perfectly ordered crystals, without zero-point energy, spin–orbit coupling, a Hubbard U or long-range dispersion forces."}, "values": {"volume_Å3_per_atom": 12.1, "density_g_per_cm3": 6.4, "formation_energy_eV_per_atom": -0.469, "band_gap_eV": 0.0, "magnetic_order": "none"}, "structure": {"cell": {"a": 3.017, "c": 12.282}, "sites": [["V", "4f", "1/3", "2/3", 0.5873], ["Ge", "2c", "1/3", "2/3", 0.25], ["C", "2a", 0, 0, 0]], "relaxed_in": "revPBE", "starting_structure": "a calculated one from the Materials Project", "before_relaxation": {"space_group": "P6_3/mmc", "cell": {"a": 3.005, "c": 12.024}, "sites": [["V", "4f", "1/3", "2/3", 0.5892], ["Ge", "2c", "1/3", "2/3", 0.25], ["C", "2a", 0, 0, 0]]}}, "notes_on_the_results": {"notes": ["Relaxed V₂GeC: space group P6_3/mmc, 8 atoms in the primitive cell, 12.10 Å³ per atom, 6.40 g/cm³", "Neighbours: V has 3 C at 2.05 Å, 3 Ge at 2.65 Å and 9 V (3 at 2.76 and 6 at 3.02 Å). Ge has 6 V at 2.65 Å and 6 Ge at 3.02 Å [anticuboctahedron]. C has 6 V at 2.05 Å [CV₆ octahedron, angles 85 to 95°].", "Formation energy: −0.469 eV per atom, from bcc V (space group Im-3m), Ge (space group Fd-3m) and graphite (space group P6_3/mmc).", "Magnetism: no moments. No lower state came from starting with parallel or opposed spins.", "Band gap (revPBE): none, so it is a metal. The density of states at the Fermi level, averaged over about 0.1 eV, is 0.69 per eV per atom."]}, "run_times": {"this_calculation": ["revPBE single point, 11 runs: from 3 s (8 atoms, 128 k-points, spin-polarised) to 9 s (16 atoms, 216 k-points, spin-polarised, light settings) on 4 vCPUs (AMD EPYC), summing to 58 s.", "revPBE relaxation (8 atoms, 441 k-points, 6 steps): 5 s on 4 vCPUs (AMD EPYC).", "revPBE single point with band energies (8 atoms, 676 k-points, bands at 216 k-points): 7 s on 4 vCPUs (AMD EPYC).", "Together these used 4.7 vCPU-minutes."]}}